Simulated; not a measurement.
{"formula": "Ca3TeS2", "space_group": "P-3m1", "property": "Seebeck coefficient against doping and temperature", "of": {"carriers": "holes"}, "method": {"name": "Boltzmann equation at a constant relaxation time, on r²SCAN's bands with spin–orbit coupling and without rVV10", "program": "The DFT code and BoltzTraP2 26.3.1", "known_error": "In our only tests with gaps over 1 eV in r²SCAN, on three oxides and TiCoSb, whose gaps reach 2.2 eV, it fell short of all 14 measured coefficients, typically by a third. Our checks add no k-points between the lines that a note describes, so a value can occasionally be off by several times what they show, above all where many bands cross near an edge, as in a supercell."}, "notes": ["Each mass is that of one parabolic band with as many holes and the same conductivity or Seebeck coefficient.", "While one sign of carrier conducts, the coefficient depends on how the relaxation time changes with energy, and not on its length. The second set of values has scattering in proportion to the density of states, which in doped crystals missed measurements by more, nearly always falling short, and sometimes had the wrong sign.", "The highest power factor is sought among the dopings of 10¹⁷ to 10²¹ per cm³ that give the coefficient the carriers' own sign, and leave the Fermi level within 0.5 eV of the gap.", "Doping only moves the Fermi level in the static crystal's bands, which is crude at 10²¹ per cm³. Phonon drag and polarons are left out, and whether the crystal can be so doped or so heated isn't calculated.", "The remaining notes are on the crystal's structure and ground state.", "The gap in r²SCAN+rVV10 is typically 20 to 30% too narrow, by our tests.", "With spin–orbit coupling a gap in r²SCAN+rVV10 is usually too narrow, so it needn't be nearer the real one than the gap without."], "caution": "Some of these results are doubtful; see the notes after them.", "structure": {"cell": {"a": 4.16, "c": 10.266}, "sites": [["Ca", "1a", 0, 0, 0], ["Ca", "2d", "1/3", "2/3", 0.3102], ["Te", "1b", 0, 0, 0.5], ["S", "2d", "1/3", "2/3", 0.8445]], "relaxed_in": "r²SCAN+rVV10", "starting_structure": "a calculated one from the Open Quantum Materials Database"}, "values": {"net_doping_per_cm3": [1e+18, 1e+19, 1e+20, 1e+21], "seebeck_coefficient_microvolt_per_K": {"300 K": [447, 255, 92, 21], "600 K": [534, 337, 150, 46], "900 K": [580, 384, 193, 73]}, "seebeck_coefficient_with_scattering_by_density_of_states_microvolt_per_K": {"300 K": [385, 196, 63, -2], "600 K": [483, 287, 112, 4], "900 K": [533, 337, 149, 17]}, "seebeck_coefficient_by_axis_microvolt_per_K": {"a": {"300 K": [450, 257, 94, 21], "600 K": [536, 339, 152, 46], "900 K": [583, 386, 195, 73]}, "c": {"300 K": [395, 199, 19, 74], "600 K": [459, 261, 67, 73], "900 K": [477, 303, 109, 58]}}, "conductivity_over_relaxation_time_1e18_per_ohm_m_s": {"300 K": [0.05, 0.49, 4.2, 20], "600 K": [0.042, 0.41, 3.7, 20], "900 K": [0.036, 0.35, 3.3, 20]}, "conductivity_over_relaxation_time_by_axis_1e18_per_ohm_m_s": {"a": {"300 K": [0.072, 0.71, 6.1, 30], "600 K": [0.061, 0.6, 5.4, 30], "900 K": [0.052, 0.52, 4.8, 30]}, "c": {"300 K": [0.0073, 0.066, 0.28, 0.23], "600 K": [0.0036, 0.034, 0.2, 0.29], "900 K": [0.0022, 0.02, 0.14, 0.31]}}, "undoped_seebeck_coefficient_microvolt_per_K": {"600 K": -322, "900 K": -294}, "undoped_seebeck_coefficient_with_scattering_by_density_of_states_microvolt_per_K": {"600 K": -2, "900 K": -64}, "undoped_seebeck_coefficient_by_axis_microvolt_per_K": {"a": {"600 K": -93, "900 K": -130}, "c": {"600 K": -1205, "900 K": -908}}, "undoped_conductivity_over_relaxation_time_1e18_per_ohm_m_s": {"600 K": 1.7e-05, "900 K": 0.0022}, "undoped_conductivity_over_relaxation_time_by_axis_1e18_per_ohm_m_s": {"a": {"600 K": 2e-05, "900 K": 0.0026}, "c": {"600 K": 1e-05, "900 K": 0.0014}}, "undoped_carriers_of_each_sign_per_cm3": {"600 K": 150000000000000.0, "900 K": 2.2e+16}, "fermi_level_below_the_valence_band_top_eV": {"300 K": [-0.07, 0.0, 0.09, 0.42], "600 K": [-0.2, -0.08, 0.07, 0.41], "900 K": [-0.35, -0.17, 0.03, 0.4]}, "conductivity_mass_in_electron_masses": {"300 K": [0.56, 0.57, 0.67, 1.4], "600 K": [0.68, 0.69, 0.76, 1.4], "900 K": [0.79, 0.8, 0.87, 1.4]}, "seebeck_mass_in_electron_masses": {"300 K": [0.7, 0.71, 0.7, 0.69], "600 K": [0.68, 0.68, 0.66, 0.78], "900 K": [0.66, 0.66, 0.65, 0.84]}, "highest_power_factor_over_relaxation_time_1e10_W_per_m_K2_s": {"300 K": 4.2, "600 K": 8.4, "900 K": 12}, "doping_at_that_power_factor_per_cm3": {"300 K": 4e+19, "600 K": 8e+19, "900 K": 1e+20}, "seebeck_coefficient_at_that_power_factor_microvolt_per_K": {"300 K": 149, "600 K": 168, "900 K": 170}, "gap_of_these_bands_eV": 1.33}, "ground_state": {"method": "r²SCAN+rVV10", "program": "dft", "energy_above_hull_meV_per_atom": 46, "magnetic_order": "none"}, "notes_on_the_results": {"notes": ["The bands have a gap of 1.33 eV, against a gap of 1.58 eV without spin–orbit coupling.", "Within 0.3 eV of their top, the valence bands have maxima at Γ (one valley).", "The sums count the calculated bands' states within 1.2 eV of the band edges, with BoltzTraP2's limit on the Fermi function's argument (fd._FD_XMAX) set to 60. For the second set, our script finds the mean squared velocity at each energy in bins of 0.005 meV, on up to eight randomly shifted k-meshes.", "BoltzTraP2 interpolated the bands from 481 k-points that symmetry leaves distinct, and misses further points near the edges by about 1 meV. The crystal's lattice planes lie up to 10.3 Å apart, so each k-point near a band edge was put on a line of 12 across the zone, at right angles to those planes. As a check, the sums were repeated with lines of half as many, and with a Fourier series that is smoother from one line to the next, each time with other random shifts. That changes the given tables of Seebeck coefficients and conductivities by 1% or less, with a coefficient's size taken as at least 86 μV/K and at most 500.", "The undoped values hang on the gap, and the coefficient above all on the assumption that electrons and holes have the same relaxation time. At 600 and 900 K they hold only for a perfect crystal, since a real one's defects can outnumber so few carriers. At 300 K so few carriers cross the gap that they aren't given.", "The values without an axis are for grains of all orientations side by side. It can conduct under 5% as well along c as it does at best, so the coefficient there is of little use, and a few carriers of the other sign can set it."]}, "run_times": {"this_property": ["r²SCAN single point, 2 runs (6 atoms): 6 s (72 k-points) and 11 s (243 k-points) on 4 vCPUs (AMD EPYC).", "r²SCAN single point with band energies, 2 runs (6 atoms, 72 k-points): 7 s (bands at 11 k-points) and 11 s (bands at 58 k-points) on 4 vCPUs (AMD EPYC).", "r²SCAN+SOC single point with band energies, 3 runs (6 atoms, 72 k-points): from 12 s (bands at 31 k-points) to 22 s (bands at 103 k-points) on 16 vCPUs (Intel Xeon), summing to 49 s.", "r²SCAN+SOC single point with band energies, 2 runs (6 atoms, 72 k-points): 86 s (bands at 141 k-points) and 2.0 min (bands at 142 k-points) on 4 vCPUs (Intel Xeon).", "BoltzTraP2, band interpolation and Boltzmann transport, 3 runs (6 atoms, 4 bands): from 10 s to 10 s (both of those: 481 irreducible k-points) on 4 vCPUs (AMD EPYC), summing to 30 s.", "BoltzTraP2, band interpolation and search for valleys (6 atoms, 4 bands, 204 irreducible k-points): 2 s on 4 vCPUs (AMD EPYC).", "Together these used 31 vCPU-minutes."]}}